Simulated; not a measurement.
{"formula": "BaGe7P12", "space_group": "R-3", "property": "Seebeck coefficient against doping and temperature", "of": {"carriers": "holes"}, "method": {"name": "Boltzmann equation at a constant relaxation time, on HSE06's bands with spin–orbit coupling, as our own script fitted them to its levels and r²SCAN's", "program": "The DFT code and BoltzTraP2 26.3.1", "known_error": "In our only tests with gaps over 1 eV in r²SCAN, on three oxides and TiCoSb, whose gaps reach 2.2 eV, it fell short of all 14 measured coefficients, typically by a third."}, "notes": ["BoltzTraP2 interpolated the bands from 403 k-points that symmetry leaves distinct, and misses further points near the edges by about 1 meV.", "Each mass is that of one parabolic band with as many holes and the same conductivity or Seebeck coefficient.", "The values without an axis are for grains of all orientations side by side.", "While one sign of carrier conducts, the coefficient depends on how the relaxation time changes with energy, and not on its length. The second set of values has scattering in proportion to the density of states, which in doped crystals missed measurements by more, nearly always falling short, and sometimes had the wrong sign.", "Doping only moves the Fermi level in the static crystal's bands, which is crude at 10²¹ per cm³. Phonon drag and polarons are left out, and whether the crystal can be so doped or so heated isn't calculated.", "The remaining notes are on the crystal's structure and ground state.", "The gap in r²SCAN is typically 20 to 30% too narrow, by our tests."], "caution": "Some of these results are doubtful; see the notes after them.", "structure": {"cell": {"a": 12.728, "c": 9.342}, "sites": [["Ba", "3a", 0, 0, 0], ["Ge", "3b", 0, 0, 0.5], ["Ge", "18f", 0.0296, 0.4284, 0.0461], ["P", "18f", 0.0047, 0.5701, 0.7062], ["P", "18f", 0.067, 0.8945, 0.6815]], "relaxed_in": "r²SCAN", "starting_structure": "a calculated one from the Open Quantum Materials Database"}, "values": {"net_doping_per_cm3": [1e+18, 1e+19, 1e+20, 1e+21], "seebeck_coefficient_microvolt_per_K": {"300 K": [510, 315, 146, 64], "600 K": [633, 436, 249, 102], "900 K": [696, 498, 304, 128]}, "seebeck_coefficient_with_scattering_by_density_of_states_microvolt_per_K": {"300 K": [441, 247, 77, 13], "600 K": [543, 346, 158, 47], "900 K": [613, 415, 223, 78]}, "seebeck_coefficient_by_axis_microvolt_per_K": {"a": {"300 K": [506, 311, 140, 52], "600 K": [621, 424, 236, 92], "900 K": [686, 488, 294, 124]}, "c": {"300 K": [518, 323, 156, 79], "600 K": [652, 455, 268, 114], "900 K": [711, 513, 318, 133]}}, "conductivity_over_relaxation_time_1e18_per_ohm_m_s": {"300 K": [0.051, 0.51, 4.6, 28], "600 K": [0.038, 0.38, 3.6, 26], "900 K": [0.03, 0.3, 2.9, 23]}, "conductivity_over_relaxation_time_by_axis_1e18_per_ohm_m_s": {"a": {"300 K": [0.05, 0.5, 4.4, 23], "600 K": [0.035, 0.35, 3.2, 21], "900 K": [0.026, 0.26, 2.5, 18]}, "c": {"300 K": [0.052, 0.52, 4.8, 39], "600 K": [0.044, 0.43, 4.2, 35], "900 K": [0.037, 0.37, 3.6, 31]}}, "undoped_seebeck_coefficient_microvolt_per_K": {"900 K": 133}, "undoped_seebeck_coefficient_with_scattering_by_density_of_states_microvolt_per_K": {"900 K": 522}, "undoped_seebeck_coefficient_by_axis_microvolt_per_K": {"a": {"900 K": 213}, "c": {"900 K": 37}}, "undoped_conductivity_over_relaxation_time_1e18_per_ohm_m_s": {"900 K": 0.00076}, "undoped_conductivity_over_relaxation_time_by_axis_1e18_per_ohm_m_s": {"a": {"900 K": 0.00062}, "c": {"900 K": 0.001}}, "undoped_carriers_of_each_sign_per_cm3": {"900 K": 1.4e+16}, "fermi_level_below_the_valence_band_top_eV": {"300 K": [-0.09, -0.03, 0.05, 0.19], "600 K": [-0.25, -0.13, 0.0, 0.17], "900 K": [-0.44, -0.26, -0.07, 0.15]}, "conductivity_mass_in_electron_masses": {"300 K": [0.55, 0.56, 0.62, 0.99], "600 K": [0.74, 0.75, 0.79, 1.1], "900 K": [0.95, 0.95, 0.98, 1.2]}, "seebeck_mass_in_electron_masses": {"300 K": [1.1, 1.1, 1.3, 2.2], "600 K": [1.5, 1.5, 1.6, 1.8], "900 K": [1.6, 1.6, 1.6, 1.6]}, "highest_power_factor_over_relaxation_time_1e10_W_per_m_K2_s": {"300 K": 12, "600 K": 30, "900 K": 41}, "doping_at_that_power_factor_per_cm3": {"300 K": 7e+20, "600 K": 5e+20, "900 K": 6e+20}, "seebeck_coefficient_at_that_power_factor_microvolt_per_K": {"300 K": 74, "600 K": 142, "900 K": 170}, "with_a_coefficient_of_at_least_100_microvolt_per_K": {"highest_power_factor_over_relaxation_time_1e10_W_per_m_K2_s": {"300 K": 11}, "doping_at_that_power_factor_per_cm3": {"300 K": 3e+20}, "seebeck_coefficient_at_that_power_factor_microvolt_per_K": {"300 K": 100}}, "gap_of_these_bands_eV": 1.62}, "ground_state": {"method": "r²SCAN", "program": "dft", "energy_above_hull_meV_per_atom": 0, "magnetic_order": "none"}, "notes_on_the_results": {"notes": ["The bands are r²SCAN's, corrected by a fit to HSE06's own levels at 36 k-points. Near the edges the fit misses a point that is left out of it by about 4 meV, on average.", "The bands have a gap of 1.62 eV, against a gap of 1.28 eV in r²SCAN with spin–orbit coupling.", "Within 0.3 eV of their top, the valence bands have maxima at the zone-boundary point k = (0.5, 0, 0.5) (3 valleys). Here k is in the reciprocal axes of the conventional cell. Valleys with a barrier of under 15 meV between them count as one.", "The undoped values hang on the gap, and the coefficient above all on the assumption that electrons and holes have the same relaxation time. At 900 K they hold only for a perfect crystal, since a real one's defects can outnumber so few carriers. At 900 K the coefficient can be tens of μV/K off, since the sums count no state over 18 kT from the Fermi level. At 300 and 600 K the gap is too wide for the sums to give them.", "The highest power factor is sought among the dopings of 10¹⁷ to 10²¹ per cm³ that give the coefficient the carriers' own sign, and leave the Fermi level within 0.5 eV of the gap. At 300 K its coefficient is under 100 μV/K in size, so the carriers' own conduction of heat would leave a poor thermoelectric."]}, "run_times": {"this_property": ["r²SCAN+SOC single point with band energies, 8 runs (20 atoms, 3×3×3 k-mesh): from 14 s (bands at 6 k-points) to 77 s (bands at 78 k-points) on 16 vCPUs (AMD EPYC), summing to 7.2 min.", "Gaussian-process model of a hybrid's correction to the bands, 3 runs: 2 to 3 s each on 4 vCPUs, summing to 7 s.", "HSE06+SOC single point with band energies, 5 runs (20 atoms, 3×3×3 k-mesh, bands at 6 k-points, light settings): 1.9 to 2.3 min each on 32 vCPUs (AMD EPYC), summing to 10 min.", "r²SCAN+SOC single point with band energies (20 atoms, 3×3×3 k-mesh, bands at 26 k-points): 27 s on 16 vCPUs (AMD EPYC).", "BoltzTraP2, band interpolation and Boltzmann transport (20 atoms, 12 bands, 403 irreducible k-points): 4 s on 4 vCPUs (Intel Xeon).", "BoltzTraP2, band interpolation and search for valleys (20 atoms, 12 bands, 403 irreducible k-points): 3 s on 4 vCPUs (Intel Xeon).", "Together these used 7.6 vCPU-hours."]}}